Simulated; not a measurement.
{"formula": "Ba6Cu11F34", "space_group": "P-1", "property": "electric field gradients and quadrupole couplings", "method": {"name": "r²SCAN+U (U = 3 eV on Cu)", "program": "dft", "known_error": "In our tests on 74 crystals, none a known magnet or with a U, 83 quadrupole couplings lay typically 10% from the measured ones, but small ones can be far off, and in four salts with nearly degenerate d orbitals Fe's Mössbauer splittings were mostly 1.6 to 3 times too large."}, "notes": ["The gradients are for atoms at rest. Vzz is the tensor's principal value of largest size. A coupling is the size of eQVzz/h, for the isotope's tabulated quadrupole moment Q (Stone, IAEA, INDC(NDS)-0833, 2021). A site's number counts its element's sites in the structure's order.", "The gradients are those of the magnetic state, whose order, uneven filling of the orbitals or slight distortion can give a site a gradient or an asymmetry that the structure's symmetry forbids. Where it makes a site's atoms differ, the largest is given. An NQR line leaves out the hyperfine field of that order, which would split it.", "The remaining notes are on the crystal's structure and ground state.", "In our tests on five chlorides and bromides, the gap in r²SCAN with a U was up to 1.5 eV too narrow. We have tested no fluoride, whose gap may be several eV too narrow.", "r²SCAN+U can choose the wrong magnetic order, or give one to a crystal that really has none."], "caution": "Some of these results are doubtful; see the notes after them.", "values": {"sites": {"Ba1": {"Vzz_1e21_V_per_m2": -3.83, "asymmetry": 0.87, "isotope": "137Ba", "quadrupole_coupling_size_MHz": 21.9, "highest_NQR_line_MHz": 12.2}, "Ba2": {"Vzz_1e21_V_per_m2": 5.24, "asymmetry": 0.53, "isotope": "137Ba", "quadrupole_coupling_size_MHz": 29.9, "highest_NQR_line_MHz": 15.7}, "Ba3": {"Vzz_1e21_V_per_m2": 3.31, "asymmetry": 0.87, "isotope": "137Ba", "quadrupole_coupling_size_MHz": 18.9, "highest_NQR_line_MHz": 10.6}, "Cu1": {"Vzz_1e21_V_per_m2": -21.5, "asymmetry": 0.13, "Vzz_axis": "at 89° to its shortest bond (to F)", "isotope": "63Cu", "quadrupole_coupling_size_MHz": 114, "highest_NQR_line_MHz": 57.3}, "Cu2": {"Vzz_1e21_V_per_m2": -24.3, "asymmetry": 0.37, "Vzz_axis": "at 84° to its shortest bond (to F)", "isotope": "63Cu", "quadrupole_coupling_size_MHz": 129, "highest_NQR_line_MHz": 66.2}, "Cu3": {"Vzz_1e21_V_per_m2": -22.5, "asymmetry": 0.09, "Vzz_axis": "at 88° to its shortest bond (to F)", "isotope": "63Cu", "quadrupole_coupling_size_MHz": 120, "highest_NQR_line_MHz": 59.9}, "Cu4": {"Vzz_1e21_V_per_m2": 24.5, "asymmetry": 0.76, "Vzz_axis": "towards a neighbouring F", "isotope": "63Cu", "quadrupole_coupling_size_MHz": 130, "highest_NQR_line_MHz": 71.2}, "Cu5": {"Vzz_1e21_V_per_m2": -24.0, "asymmetry": 0.44, "Vzz_axis": "at 90° to its shortest bond (to F)", "isotope": "63Cu", "quadrupole_coupling_size_MHz": 128, "highest_NQR_line_MHz": 65.8}, "Cu6": {"Vzz_1e21_V_per_m2": -20.0, "asymmetry": 0.06, "Vzz_axis": "at 87° to its shortest bond (to F)", "isotope": "63Cu", "quadrupole_coupling_size_MHz": 107, "highest_NQR_line_MHz": 53.3}, "F1": {"Vzz_1e21_V_per_m2": 10.7, "asymmetry": 0.67}, "F2": {"Vzz_1e21_V_per_m2": 8.24, "asymmetry": 0.52}, "F3": {"Vzz_1e21_V_per_m2": 8.21, "asymmetry": 0.14}, "F4": {"Vzz_1e21_V_per_m2": 10.9, "asymmetry": 0.31}, "F5": {"Vzz_1e21_V_per_m2": 7.13, "asymmetry": 0.39}, "F6": {"Vzz_1e21_V_per_m2": 7.8, "asymmetry": 0.4}, "F7": {"Vzz_1e21_V_per_m2": 7.38, "asymmetry": 0.65}, "F8": {"Vzz_1e21_V_per_m2": 9.38, "asymmetry": 0.14}, "F9": {"Vzz_1e21_V_per_m2": 7.09, "asymmetry": 0.42}, "F10": {"Vzz_1e21_V_per_m2": 7.41, "asymmetry": 1.0}, "F11": {"Vzz_1e21_V_per_m2": -8.74, "asymmetry": 0.47}, "F12": {"Vzz_1e21_V_per_m2": 9.16, "asymmetry": 0.16}, "F13": {"Vzz_1e21_V_per_m2": 6.96, "asymmetry": 0.13}, "F14": {"Vzz_1e21_V_per_m2": 7.6, "asymmetry": 0.09}, "F15": {"Vzz_1e21_V_per_m2": 10.3, "asymmetry": 0.24}, "F16": {"Vzz_1e21_V_per_m2": 7.57, "asymmetry": 0.22}, "F17": {"Vzz_1e21_V_per_m2": 5.87, "asymmetry": 0.58}}}, "structure": {"cell": {"a": 7.455, "b": 9.992, "c": 10.24, "alpha": 83.01, "beta": 73.76, "gamma": 70.32}, "sites": [["Ba", "2i", 0.2058, 0.6368, 0.8495], ["Ba", "2i", 0.3253, 0.3465, 0.5264], ["Ba", "2i", 0.3627, 0.0926, 0.2177], ["Cu", "1a", 0, 0, 0], ["Cu", "2i", 0.1008, 0.7484, 0.5216], ["Cu", "2i", 0.1882, 0.4848, 0.2061], ["Cu", "2i", 0.1869, 0.0096, 0.683], ["Cu", "2i", 0.2639, 0.256, 0.8815], ["Cu", "2i", 0.3004, 0.7451, 0.2222], ["F", "2i", 0.0521, 0.8745, 0.199], ["F", "2i", 0.0543, 0.8713, 0.6711], ["F", "2i", 0.0734, 0.3477, 0.3016], ["F", "2i", 0.0775, 0.397, 0.7937], ["F", "2i", 0.1098, 0.1363, 0.0376], ["F", "2i", 0.1211, 0.6015, 0.403], ["F", "2i", 0.1507, 0.1457, 0.5082], ["F", "2i", 0.1881, 0.3896, 0.0196], ["F", "2i", 0.2427, 0.8967, 0.8807], ["F", "2i", 0.2788, 0.8567, 0.3642], ["F", "2i", 0.3011, 0.6195, 0.0939], ["F", "2i", 0.3272, 0.1364, 0.7311], ["F", "2i", 0.3254, 0.6185, 0.5743], ["F", "2i", 0.4281, 0.358, 0.2366], ["F", "2i", 0.4357, 0.8874, 0.604], ["F", "2i", 0.4593, 0.3826, 0.7458], ["F", "2i", 0.5021, 0.1415, 0.9326]], "relaxed_in": "r²SCAN+U (U = 3 eV on Cu)", "starting_structure": "a measured one from the Crystallography Open Database"}, "ground_state": {"method": "r²SCAN+U", "program": "dft", "energy_above_hull_meV_per_atom": 0, "magnetic_order": "antiferromagnetic"}, "notes_on_the_results": {"notes": ["By Löwdin's projections, Cu2's d orbitals hold 9.16 electrons, and dxy + dx²−y² − (dxz + dyz)/2 − dz² is −0.76, with z along the axis of Vzz; Cu4's d orbitals hold 9.15 electrons, and dxy + dx²−y² − (dxz + dyz)/2 − dz² is +0.73, with z along the axis of Vzz; Cu5's d orbitals hold 9.17 electrons, and dxy + dx²−y² − (dxz + dyz)/2 − dz² is −0.76, with z along the axis of Vzz. These counts move charge from anions to cations, so they compare only between sites with like neighbours, and to about 0.03 electron. A positive imbalance makes Vzz more positive, but uneven p orbitals, which aren't counted, often outweigh it.", "Where the asymmetry is near 1, Vzz's sign and axis say little.", "The remaining notes are on the crystal's structure and ground state.", "The electrons with a U may settle in several states, and this is the lowest that a search found in this cell."]}, "run_times": {"this_property": ["r²SCAN+U single point with electric field gradients (102 atoms, 40 k-points, spin-polarised): 5.0 min on 32 vCPUs (AMD EPYC).", "r²SCAN+U single point (102 atoms, 40 k-points, spin-polarised): 10 min on 32 vCPUs (AMD EPYC).", "Together these used 8.0 vCPU-hours."]}}